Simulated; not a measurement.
{"formula": "PbSnS3", "space_group": "Pnma", "property": "pair of antisites", "of": {"defect": "Pb and Sn on each other's sites", "charge": 0}, "method": {"name": "r²SCAN+rVV10 supercell, relaxed in a fixed cell", "program": "dft", "known_error": "It wasn't checked against measurement; in our tests larger cells changed it by up to 0.52 eV, and may change it by more where the two atoms aren't neighbours or leave their sites."}, "notes": ["Two nearby atoms of unlike elements, from among Pb and Sn, were exchanged in a supercell of 80 atoms that repeats every 11.6 Å, and all atoms were relaxed in the fixed cell.", "Only the neutral defect was calculated, though in a crystal with a gap a charged one may cost less.", "The values leave out spin–orbit coupling."], "caution": "The crystal's structure or ground state is in some doubt; see the notes after the results.", "values": {"energy_to_exchange_two_nearby_atoms_eV": 1.67}, "structure": {"cell": {"a": 8.783, "b": 3.811, "c": 14.06}, "sites": [["Pb", "4c", -0.0054, 0.25, 0.1729], ["Sn", "4c", 0.1683, 0.25, 0.552], ["S", "4c", 0.0181, 0.25, 0.3947], ["S", "4c", 0.1598, 0.25, 0.9928], ["S", "4c", 0.2852, 0.25, 0.7132]], "relaxed_in": "r²SCAN+rVV10", "starting_structure": "a calculated one from the Materials Project"}, "ground_state": {"method": "r²SCAN+rVV10", "program": "dft", "energy_above_hull_meV_per_atom": 0, "magnetic_order": "none"}, "notes_on_the_results": {"notes": ["The cheapest pair is Pb–Sn (4.27 Å), whose exchange takes 1.67 eV.", "The mean distance to the atoms that were nearest to each site goes from 2.82 to 2.67 Å with Sn on Pb's site (3 S) and from 2.57 to 2.67 Å with Pb on Sn's site (6 S, which end at 2.58 to 2.73 Å).", "The crystal's gap in r²SCAN+rVV10 is 1.20 eV, and the swap leaves 2.0 empty states in it, about 0.8 eV above the valence band.", "A learned potential (PET-OMat) gave DFT its first guesses, and found no other low minimum by pushing the atoms around this pair, leaving aside any in which it goes back. Also relaxed: Pb–Sn (3.91 Å), 0.02 eV higher.", "The remaining notes are on the crystal's structure and ground state.", "Learned potentials relaxed some other structures of this formula and put them higher, and DFT didn't calculate them, so one may still be lower.", "Spin–orbit coupling narrows the gap in r²SCAN+rVV10 little, if at all. In our tests on such compounds of Pb, Bi or Po, that gap was typically 20 to 30% narrower than HSE06's, which may itself be too wide."]}, "run_times": {"this_property": ["The learned potential PET-OMat, relaxations of a supercell with an antisite pair (80 atoms, 2 defect positions): 24 s on 16 vCPUs (AMD EPYC).", "r²SCAN+rVV10 relaxation in a fixed cell, 2 runs (80 atoms, 4 k-points): 82 s (4 steps) and 2.6 min (5 steps) on 4 vCPUs.", "r²SCAN+rVV10 relaxation in a fixed cell (80 atoms, 4 k-points, 4 steps): 36 s on 16 vCPUs (AMD EPYC).", "r²SCAN+rVV10 single point, 3 runs (80 atoms, 4 k-points, spin-polarised): 31 to 49 s each on 16 vCPUs (AMD EPYC), summing to 2.1 min.", "r²SCAN+rVV10 single point (80 atoms, 4 k-points, spin-polarised): 4 s on one H100 GPU.", "r²SCAN+rVV10 single point, 3 runs: from 18 s (20 atoms, 32 k-points) to 2.2 min (80 atoms, 8 k-points) on 4 vCPUs, summing to 3.9 min.", "Together these used 81 vCPU-minutes and 4 s of an H100.", "Its runs, timed or not, include those on the perfect crystal."]}}